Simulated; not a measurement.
{"formula": "BaMgZnGe2", "space_group": "I-4m2", "property": "orbital make-up of the electronic states", "method": {"name": "r²SCAN, with Löwdin's projections of the states", "program": "our DFT code", "known_error": "In our tests on 61 crystals, our DFT code and VASP agreed within 0.05 eV on a centre and 1 point on a share nine times in ten, but another choice of orbitals often changes a share by 10 to 60% of itself, and typically moves a centre by 0.1 eV, or by 0.3 for an early metal's d and 0.7 for a metal's p."}, "notes": ["Our DFT code projects the states on free atoms' orbitals, made orthogonal by Löwdin's method, and our own script averages over energy, so counts and shares are approximate.", "A shell's centre is the mean energy of the middle 80% of its filled states, over all its element's atoms, and its marks are the means around their 10% and 90% points. Its count includes its share of the bonds, so a formally empty shell has one too.", "In our tests against measurement (in arXiv:1505.05245 and arXiv:2007.11150), r²SCAN put the d states of Zn and Cd 1.6 to 3.2 eV too high.", "Energies are from the Fermi level, and states are counted down to −17 eV. A shell may have gaps between its marks, so its centre is a mean and needn't be a level. Weight in a distant band can pull a mark far out, and the centre too.", "Densities of states are of both spins, and are converged to about 5%, except beside narrow peaks and in dips. Those at the Fermi level are averaged over about 0.1 eV, so beside a steep edge they take in its tail.", "The rest of the states lies in shells that aren't named, such as most elements' outer s, or in no orbital, as between the atoms. Most metals' empty p shells aren't projected on, so their neighbours' counts and shares take in part of that weight.", "The empty d shell of Ba is projected on for the shares, and not for the counts.", "The d shell of Ba is wide enough to take in part of the neighbours' states, so its weight at the Fermi level can be too high.", "These states are calculated without spin–orbit coupling, which would split Ba 5p."], "structure": {"cell": {"a": 4.576, "c": 11.016}, "sites": [["Ba", "2a", 0, 0, 0], ["Mg", "2c", 0, 0.5, 0.25], ["Zn", "2d", 0, 0.5, 0.75], ["Ge", "4e", 0, 0, 0.3814]], "relaxed_in": "r²SCAN", "starting_structure": "a calculated one from the Alexandria database"}, "values": {"filled_shells": {"Ba 5p": {"electrons_per_atom": 6.0, "centre_eV": -13.97, "lower_mark_eV": -14.1, "upper_mark_eV": -13.1}, "Zn 3d": {"electrons_per_atom": 10.0, "centre_eV": -7.69, "lower_mark_eV": -8.0, "upper_mark_eV": -7.4}, "Ge 4s": {"electrons_per_atom": 1.7, "centre_eV": -8.73, "lower_mark_eV": -10.1, "upper_mark_eV": -4.5}, "Ge 4p": {"electrons_per_atom": 3.9, "centre_eV": -2.66, "lower_mark_eV": -6.1, "upper_mark_eV": -1.0}}, "states_at_the_fermi_level_per_eV_per_atom": 0.16, "mean_states_per_eV_per_atom_in_ranges_from_the_fermi_level": {"−1.5 to 0 eV": 0.28, "−0.3 to 0 eV": 0.15, "0 to 0.3 eV": 0.29, "0 to 1.5 eV": 0.33}, "shares_at_the_fermi_level_percent": {"Ge 4p": 47, "Ba 5d": 28, "Ge 4s": 5, "Zn 3d": 1, "the rest": 19}, "states_at_the_fermi_level_per_eV_per_atom_of_its_element": {"Ba 5d": 0.23, "Zn 3d": 0.006, "Ge 4s": 0.022, "Ge 4p": 0.19}}, "ground_state": {"method": "r²SCAN", "program": "our DFT code", "energy_above_hull_meV_per_atom": 7, "magnetic_order": "none"}, "notes_on_the_results": {"notes": ["Within 1.5 eV of the Fermi level the density of states, per eV and atom and averaged over about 0.1 eV, is highest (0.53) at +0.30 eV. It stays above half of that from +0.18 to +0.88 eV. Within 1.5 eV of the Fermi level it is lowest (0.15) at −0.35 eV."]}, "run_times": {"this_property": ["Our DFT code, r²SCAN single point with density of states, 2 runs (5 atoms, 9×9×9 k-mesh, 16×16×16 k-mesh for the density of states): 56 to 62 s each on 4 vCPUs (AMD EPYC).", "Of these, the runs added for the analysis of the shells (methods run: r²SCAN) used 4.1 vCPU-minutes.", "Of these, the runs added for the analysis of the Fermi level (methods run: r²SCAN) used 3.7 vCPU-minutes.", "A calculation may also rest on runs that weren't added for it."]}}